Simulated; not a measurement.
{"formula": "Mg2RhSi2", "space_group": "P4/mbm", "property": "optical response and colour of a metal", "method": {"name": "r²SCAN", "program": "dft", "known_error": "In our tests on 21 metals, its reflectance near 633 nm missed the measured one by 4 percentage points in the median, but by 19 to 28 in copper, TiN and AuAl₂, and in an earlier test by 38 in VN."}, "notes": ["The spectrum is that of independent particles, without local fields or spin–orbit coupling. The free electrons' damping isn't calculated, but taken as 0.1 eV. The transitions between bands are smeared by 0.1 eV, and their lifetimes, which would smooth peaks and dips, are left out.", "A reflectance is a flat surface's at normal incidence, and the colour is that of its mirror reflection in daylight. They and ε are means over polarisations. The film is free-standing and has that mean ε, and the sunlight is AM1.5G. The sphere is far smaller than the wavelength, and a value for a range is a mean over photon energy.", "The lowest plasmon is taken as the first energy at which ε₁ rises through zero with an ε₂ under 2, or under 5 if that zero is sharp. The strongest peak of energy loss can lie far higher. Over 8 eV ε₁ often grazes zero, so the plasmon can be many eV wide, and another zero could have counted. Its energy hasn't been tested against measurement."], "caution": "The crystal's structure or ground state is in some doubt; see the notes after the results.", "values": {"unscreened_plasma_energy_of_free_electrons_eV": 3.9, "least_unscreened_plasma_energy_over_polarisations_eV": 3.38, "polarisation_of_plasmon_and_onset": "along c", "lowest_plasmon_eV": 16.4, "interband_onset_eV": null, "reflectance_percent": {"450 nm": 47, "550 nm": 46, "633 nm": 48, "650 nm": 49}, "permittivity_at_633_nm": {"ε1": 8.2, "ε2": 17}, "interband_ε2": {"0.5 eV": 11, "0.75 eV": 5.5, "1 eV": 5.8, "1.25 eV": 8.6, "1.5 eV": 17, "2 eV": 16, "3 eV": 18, "5 eV": 9.4}, "colour_CIELAB": {"L*": 74, "a*": 1, "b*": -1, "C*": 1}, "sunlight_absorbed_by_an_opaque_piece_percent": 52, "daylight_through_a_10_nm_film_percent": 27, "width_of_hyperbolic_range_eV": 0.0, "absorption_of_a_small_sphere_in_water_um2_per_um3": {"400 to 700 nm": 12, "700 to 1350 nm": 4.6}, "mean_interband_ε2_from_800_to_2500_nm": 8.4}, "structure": {"cell": {"a": 6.244, "c": 4.132}, "sites": [["Mg", "4g", 0.1765, 0.6765, 0], ["Rh", "2b", 0, 0, 0.5], ["Si", "4h", 0.3666, 0.8666, 0.5]], "relaxed_in": "r²SCAN", "starting_structure": "a calculated one from the Open Quantum Materials Database"}, "ground_state": {"method": "r²SCAN", "program": "dft", "energy_above_hull_meV_per_atom": 34, "magnetic_order": "none"}, "notes_on_the_results": {"notes": ["The free electrons' plasma energy is 3.90 eV (3.4 across c and 4.8 along c). The plasmon is given for light polarised along c, where the crystal conducts best. That polarisation's ε₁ first rises through zero at 1.02 eV, but with an ε₂ of 6.0 that is too damped to count as a plasmon. The lowest zero that is sharp, or has little loss, is the plasmon at 16.40 eV.", "Up to 8 eV, the mean ε₂ of the transitions between bands has local peaks of 20 at 1.7 eV and 19 at 3.5 eV. For light polarised along c, the ε₂ of the transitions between bands is already over 1 at 0.3 eV, the lowest energy that is looked at, so no onset is given. A clear window, in which it stays under 1 just above the plasmon, is looked for only where the plasmon lies under 5 eV.", "At 633 nm, by axis, ε is 13 + 17i across c and −1.4 + 16i along c. Depending on the polarisation, it reflects 46% across c and 52% along c, a contrast of 6 points.", "Between 0.5 and 5 eV, a small sphere of it in water absorbs with its most prominent peak at 0.95 eV, where its cross-section for each volume is 8.7 μm² per μm³ and ε is −3.9 + 5.6i for the polarisation that absorbs most. By 5 eV that cross-section has risen further, to 54. The sphere's plasmon needs ε₁ near −3.5 and a small ε₂.", "From 5.02 eV to 6.17 eV, ε₁ is negative for one polarisation and positive for another, and that is the widest of several such stretches. But to count as hyperbolic it has to be larger in size than ε₂ in both, and no such range is 0.05 eV wide. Within that stretch it comes nearest at 5.56 eV, where ε is −3.9 + 8.3i across c and 1.6 + 7.0i along c.", "The remaining notes are on the crystal's structure and ground state.", "Another structure of this formula, one from OQMD in space group C2/m, lies 23 meV per atom below the crystal."]}, "run_times": {"this_property": ["r²SCAN single point with independent-particle optics (10 atoms, 350 k-points, 175-point k-mesh for the optics, 105 bands, k·p interpolation between the k-points): 60 s on 4 vCPUs (AMD EPYC)."]}}